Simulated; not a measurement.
{"formula": "Ra2CaCu2HgO6", "space_group": "P4/mmm", "property": "refractive index and optical absorption", "method": {"name": "r²SCAN by independent particles, moved to HSE06's gap, without excitons, local fields, phonons or spin–orbit coupling", "program": "dft", "known_error": "We have no test on magnets, and in our tests on 54 other crystals with direct gaps over 1.2 eV, it missed the refractive index measured below the gap by 3% on average."}, "notes": ["The onsets share the error of HSE06's gap. In our tests on nine magnetic oxides of copper, HSE06's gap was always wider than the measured one, by 1.4 eV on average.", "The remaining notes are on the crystal's structure and ground state.", "Nearly all the compounds of Ra from which the hull is built are copies of like elements' compounds, so a missing competing phase is likelier than usual.", "r²SCAN binds monovalent Cu in oxides too weakly against divalent Cu and the metal, by about 0.1 eV for each Cu atom in our test against measurement. So it makes Cu₂O unstable against CuO and Cu, though the real one is stable.", "r²SCAN can choose the wrong magnetic order, or give one to a crystal that really has none."], "caution": "Some of these results are doubtful; see the notes after them.", "structure": {"cell": {"a": 3.894, "c": 13.12}, "sites": [["Ra", "2g", 0, 0, 0.2714], ["Ca", "1a", 0, 0, 0], ["Cu", "2h", 0.5, 0.5, 0.1126], ["Hg", "1d", 0.5, 0.5, 0.5], ["O", "2h", 0.5, 0.5, 0.3497], ["O", "4i", 0, 0.5, 0.1179]], "relaxed_in": "r²SCAN", "starting_structure": "a guess, made by putting other elements into another crystal's structure, with its cell estimated from like compounds, by learned potentials and a fit to DFT's volumes"}, "values": {"refractive_index_at_long_wavelengths": 2.31, "electronic_permittivity": 5.34, "refractive_index_at_589_nm": 2.7, "refractive_index_at_589_nm_by_polarisation": {"across c": 2.92, "along c": 2.2}, "birefringence_at_long_wavelengths": 0.28, "birefringence_at_589_nm": 0.72, "abbe_number": null, "onset_of_direct_absorption_at_1_per_μm_eV": 2.57, "onset_above_band_gap_eV": 0.92, "onset_of_direct_absorption_at_10_per_μm_eV": 2.6, "direct_absorption_at_589_nm_per_μm": 0, "efficiency_of_an_ideal_solar_cell_0.5_μm_thick_by_direct_absorption_percent": 6.7}, "ground_state": {"method": "r²SCAN", "program": "dft", "energy_above_hull_meV_per_atom": 1, "magnetic_order": "antiferromagnetic"}, "notes_on_the_results": {"notes": ["Every transition is moved up by 1.43 eV, which makes the least direct gap 2.49 eV, as in HSE06. The band gap in HSE06 is 1.64 eV, and without phonons nothing is absorbed between the two.", "The transition across r²SCAN's least direct gap is weak: its Kane energy 2|p|²/m is 0.01 eV, as a mean over polarisations (0.02 across c and 0.00 along c). Several states lie at each end, and the Kane energy is summed over those at one end. The first transition at that point whose mean Kane energy is 1 eV or more lies 2.14 eV higher.", "Some polarisation reaches 1 per μm at 2.56 eV, and at 2.69 eV all of them do, a spread of 0.12 eV. By axis, it is first reached at 2.56 eV across c and 2.69 eV along c.", "Up to 9 eV, the mean ε₂, smoothed by 0.1 eV, has 5 peaks, of which the lowest in energy and the most prominent are 12 at 2.7 eV, 3.1 at 5.8 eV, 3.5 at 6.9 eV and 4.9 at 7.8 eV.", "The mean index rises by 1.2897 from 656 to 486 nm, for an Abbe number of 1.3, which doesn't count, since the crystal absorbs at or near those wavelengths.", "Sunlight (AM1.5G) offers 24.3 mA/cm² above the band gap of 1.64 eV, of which a film 500 nm thick on a mirror, with no reflection at its front, absorbs 5.6 by direct transitions. With only the radiative loss of a perfect absorber with that gap, a film's efficiency would be 6.7%. With so indirect a gap a real film also absorbs with a phonon's help, as silicon does, and could be far more efficient. That is as uncertain as the absorption near the edge.", "The shift exceeds the gap that it corrects, so the strength of the absorption near the edge is uncertain. Where that absorption is strong, the index is uncertain too, even at long wavelengths. In a magnet one shift for all transitions is crude, and those within an ion's own shell, which colour many such crystals, are missing. If p, d or f levels of Hg form a band edge, spin–orbit coupling mixes them, which can brighten a weak or forbidden transition, though not one that parity forbids, and can shrink the spread between polarisations.", "The remaining notes are on the crystal's structure and ground state.", "Without a U, the gap in r²SCAN of a compound with moments on an open d shell can be several times too narrow."]}, "run_times": {"this_property": ["HSE06 single point with band energies (24 atoms, 18 k-points, bands at 3 k-points, spin-polarised): 29 s on 32 vCPUs (Intel Xeon).", "r²SCAN single point with independent-particle optics, 2 runs (24 atoms, 100 k-points, spin-polarised): 73 s (1 k-point for the optics, 63 empty bands) and 20 min (111 empty bands, k·p interpolation between the k-points) on 16 vCPUs (Intel Xeon).", "Together these used 5.9 vCPU-hours."]}}